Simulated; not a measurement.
{"formula": "BaV2F12", "space_group": "C2", "property": "surface energy and band edges", "of": {"face": "(0 0 1)", "termination": "F, with F at 0.54 Å and F at 1.24 Å beneath it as cut"}, "method": {"name": "r²SCAN+rVV10 on a slab, with HSE06 for the band edges that are marked so", "program": "dft", "known_error": "In our tests on ten faces, ionisation energies were on average 0.4 eV off in HSE06 and 0.8 in r²SCAN, and up to 1.1 and 1.7 too low (MgO), and seven faces' affinities 0.3 and 0.4 eV off on average, and up to 0.9 and 1.2; the surface energy is untested."}, "notes": ["Layers, chains or molecules can stay where the learned potential left them, with forces under the limit, so the outer atoms' moves are unsure.", "The cut breaks no bond between nearest neighbours.", "The slab is bare and stoichiometric. A learned potential (PET-OMat) chose its cut and starting positions, from which r²SCAN+rVV10 relaxed it, with its middle held. A reconstruction may have been missed.", "The remaining notes are on the crystal's structure and ground state.", "The gap of a halide in r²SCAN+rVV10 is typically 25 to 35% too narrow, by our tests."], "values": {"surface_energy_J_per_m2": 0.084, "cleavage_energy_meV_per_A2": 10.5, "ionisation_energy_eV": 10.4, "electron_affinity_eV": 6.91, "ionisation_energy_hse06_eV": 11.55, "electron_affinity_hse06_eV": 6.57, "gap_at_face_eV": 3.49, "tensile_surface_stress_averaged_over_directions_N_per_m": -0.1, "outer_atoms_move_out_from_slab_middle_A": {"F": 0.0}}, "structure": {"cell": {"a": 4.798, "b": 9.317, "c": 9.569, "beta": 100.89}, "sites": [["Ba", "2a", 0, 0, 0], ["V", "4c", 0.0091, 0.3045, 0.7324], ["F", "4c", 0.0845, 0.4492, 0.1508], ["F", "4c", 0.1315, 0.1642, 0.6443], ["F", "4c", 0.1946, 0.9138, 0.281], ["F", "4c", 0.2116, 0.3752, 0.4126], ["F", "4c", 0.2343, 0.2402, 0.9044], ["F", "4c", 0.2412, 0.6986, 0.787]], "relaxed_in": "r²SCAN+rVV10", "starting_structure": "a guess, made by putting other elements into another crystal's structure, and relaxing or resizing it with learned potentials", "slab": {"atoms": 45, "thickness_A": 28.2, "surface_cell": {"a": 4.8, "b": 5.24, "gamma": 62.8}}}, "ground_state": {"method": "r²SCAN+rVV10", "program": "dft", "energy_above_hull_meV_per_atom": 0, "magnetic_order": "none"}, "notes_on_the_results": {"notes": ["The remaining notes are on the crystal's structure and ground state.", "The crystal's relaxation began in space group P1 with 15 atoms in the primitive cell, and ended within 0.03 Å of the higher symmetry of space group C2."]}, "run_times": {"this_property": ["The learned potential PET-OMat, first guess at the structure, which DFT may not use (15 atoms): 12 s on 4 vCPUs (AMD EPYC).", "The learned potential PET-OMat, screening and relaxations of candidate slabs (at most 128 atoms, 14 faces): 5.0 min on 16 vCPUs (Intel Xeon).", "r²SCAN+rVV10 relaxation in a fixed cell, 2 runs (16 k-points, cell with vacuum): 16 s (30 atoms, 7 steps) and 52 s (45 atoms, 5 steps) on 16 vCPUs.", "r²SCAN+rVV10 single point, 3 runs (cell with vacuum): from 13 s (30 atoms, 9 k-points) to 37 s (45 atoms, 20 k-points) on 16 vCPUs (Intel Xeon), summing to 74 s.", "r²SCAN+rVV10 single point (15 atoms, 60 k-points): 28 s on 4 vCPUs (Intel Xeon).", "r²SCAN+rVV10 single point with band energies (45 atoms, 20 k-points, bands at 38 k-points, cell with vacuum): 94 s on 16 vCPUs (Intel Xeon).", "r²SCAN+rVV10 single point with band energies, 2 runs (15 atoms, bands at 1 k-point): 18 s (32 k-points) and 21 s (40 k-points) on 4 vCPUs (Intel Xeon).", "HSE06 single point with band energies (15 atoms, 32 k-points, bands at 1 k-point): 32 s on 16 vCPUs (AMD EPYC).", "HSE06 single point (30 atoms, 9 k-points, cell with vacuum): 39 s on 16 vCPUs (Intel Xeon).", "Together these used 2.8 vCPU-hours."]}}